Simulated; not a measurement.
{"formula": "Sc2Zn3Al", "space_group": "Fmmm", "property": "magnetic moments under pressure", "method": {"name": "r²SCAN, from cells of slightly less and more volume with the shape and atoms relaxed, at 0 K", "program": "dft", "known_error": "In our tests of r²SCAN on three strongly magnetic metals, the net moment's fall with pressure was within 12% of the measured one in two of them, but three times too small in YFe₂, and in 29 crystals whose d ln m/d ln V was 1 or more, another meta-GGA found no magnetic order in half, and typically differed by a factor of two in the rest."}, "caution": "Some of these results are doubtful; see the notes after them.", "values": {"log_moment_slope_with_log_volume": -1.15, "hydrostatic_bulk_modulus_GPa": 84.1}, "structure": {"cell": {"a": 6.388, "b": 8.694, "c": 15.052}, "sites": [["Sc", "8f", 0.25, 0.25, 0.25], ["Sc", "8g", 0.2472, 0, 0], ["Zn", "8i", 0, 0, 0.1655], ["Zn", "16m", 0, 0.2489, 0.0826], ["Al", "8i", 0, 0, 0.3335]], "relaxed_in": "r²SCAN", "starting_structure": "a calculated one from the Alexandria database"}, "ground_state": {"method": "r²SCAN", "program": "dft", "energy_above_hull_meV_per_atom": 8, "magnetic_order": "ferromagnetic"}, "notes_on_the_results": {"notes": ["With 2% less and more volume (steps of 0.02 in ln V), and the shape and atoms relaxed, in the same magnetic order, the pressure changes by +1.75 and −1.61 GPa, which is a bulk modulus of 84.1 GPa. Each 1% of volume changes a by 0.50%, b by 0.25% and c by 0.25%.", "The integral of the spin density's size, which is 0.11 μB per atom, changes by +2.01% when squeezed and by −2.59% when stretched, so d ln m/d ln V is −1.15. The net moment changes by +0.015 and −0.019 μB per formula unit.", "Its elastic constants didn't settle whether the structure is mechanically stable, and these results are for it with its symmetry kept.", "The remaining notes are on the crystal's structure and ground state.", "DFT often gives a metal weak moments that the real one lacks, so this one's may not be real."]}, "run_times": {"this_property": ["r²SCAN relaxation in a fixed cell, 8 runs (12 atoms, 504 k-points, spin-polarised): from 22 s (1 step) to 54 s (3 steps) on 16 vCPUs, summing to 4.8 min."]}}